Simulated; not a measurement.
{"formula": "BaPd2SbP", "space_group": "I4/mmm", "property": "plasma frequency and Fermi velocity", "method": {"name": "r²SCAN", "program": "The DFT code and BoltzTraP2 26.3.1", "known_error": "In our tests on 28 metals, its plasma frequencies missed the measured ones by 13% in the median and were mostly too high, most of all in the magnets Fe and FeSn, at 1.7 and 2.6 times the measured."}, "notes": ["BoltzTraP2 interpolated the bands from 12054 irreducible k-points. The sums over the Fermi surface are at 300 K, without spin–orbit coupling. The plasma frequency is Drude's, unscreened. All electrons are taken to have one mean free path λ, which isn't calculated. Correlations that make electrons heavier are left out."], "structure": {"cell": {"a": 4.58, "c": 21.191}, "sites": [["Ba", "4e", 0, 0, 0.1334], ["Pd", "4c", 0, 0.5, 0], ["Pd", "4e", 0, 0, 0.2933], ["Sb", "4e", 0, 0, 0.4289], ["P", "4d", 0, 0.5, 0.25]], "relaxed_in": "r²SCAN", "starting_structure": "a calculated one, made by putting other elements into a structure from the Materials Project or the Crystallography Open Database and relaxing it with the learned potential PET-OMat"}, "values": {"plasma_frequency_eV": 3.95, "rms_fermi_velocity_1e5_m_per_s": 6.15, "resistivity_times_mean_free_path_1e-16_ohm_m2": 20.5, "lowest_plasma_frequency_eV": 1.59, "highest_plasma_frequency_eV": 4.71, "resistivity_times_mean_free_path_along_best_axis_1e-16_ohm_m2": 14.7, "resistivity_times_mean_free_path_along_worst_axis_1e-16_ohm_m2": 101}, "ground_state": {"method": "r²SCAN", "program": "dft", "energy_above_hull_meV_per_atom": 31, "magnetic_order": "none"}, "notes_on_the_results": {"notes": ["The plasma frequency is 4.71 eV in the ab plane and 1.59 along c, with a root mean square of 3.95. On their own k-mesh, these sums have 0.35 states per eV and atom at the Fermi level.", "The resistivity times λ is 14.7 × 10⁻¹⁶ Ω m² in the ab plane and 101 along c, with a harmonic mean of 20.5."]}, "run_times": {"this_property": ["r²SCAN single point with band energies (10 atoms, 243 k-points, bands at 46 k-points): 19 s on 4 vCPUs (AMD EPYC).", "r²SCAN single point with band energies, 24 runs (10 atoms, 243 k-points): from 11 s (bands at 108 k-points) to 40 s (bands at 1,340 k-points) on 16 vCPUs, summing to 10 min.", "BoltzTraP2, band interpolation and Boltzmann transport, 5 runs (10 atoms, 5 bands): from 5 s (46 irreducible k-points) to 25 s (1,425 irreducible k-points) on 4 vCPUs (AMD EPYC), summing to 57 s.", "BoltzTraP2, band interpolation and Boltzmann transport, 2 runs (10 atoms, 5 bands): 91 s (4,350 irreducible k-points) and 12 min (12,054 irreducible k-points) on 32 vCPUs (AMD EPYC).", "Together these used 9.9 vCPU-hours."]}}